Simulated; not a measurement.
{"formula": "Y3Rh6Si5", "space_group": "Pmmn", "property": "plasma frequency and Fermi velocity", "method": {"name": "r²SCAN", "program": "The DFT code and BoltzTraP2 26.3.1", "known_error": "In our tests on 28 metals, its plasma frequencies missed the measured ones by 13% in the median and were mostly too high, most of all in the magnets Fe and FeSn, at 1.7 and 2.6 times the measured."}, "notes": ["BoltzTraP2 interpolated the bands from 552 irreducible k-points. The sums over the Fermi surface are at 300 K, without spin–orbit coupling. The plasma frequency is Drude's, unscreened. All electrons are taken to have one mean free path λ, which isn't calculated. Correlations that make electrons heavier are left out."], "structure": {"origin_choice": 2, "cell": {"a": 3.971, "b": 12.292, "c": 9.625}, "sites": [["Y", "2a", 0.25, 0.25, 0.2441], ["Y", "4e", 0.25, 0.5918, 0.2461], ["Rh", "2b", 0.25, 0.75, 0.0111], ["Rh", "2b", 0.25, 0.75, 0.5207], ["Rh", "4e", 0.25, 0.0813, 0.4905], ["Rh", "4e", 0.25, 0.5481, 0.8993], ["Si", "2a", 0.25, 0.25, 0.6089], ["Si", "4e", 0.25, 0.1297, 0.9874], ["Si", "4e", 0.25, 0.5763, 0.6488]], "relaxed_in": "r²SCAN", "starting_structure": "a calculated one from the Alexandria database"}, "values": {"plasma_frequency_eV": 2.8, "rms_fermi_velocity_1e5_m_per_s": 3.73, "resistivity_times_mean_free_path_1e-16_ohm_m2": 24.9, "lowest_plasma_frequency_eV": 2.21, "highest_plasma_frequency_eV": 3.63, "resistivity_times_mean_free_path_along_best_axis_1e-16_ohm_m2": 15.7, "resistivity_times_mean_free_path_along_worst_axis_1e-16_ohm_m2": 35.9}, "ground_state": {"method": "r²SCAN", "program": "dft", "energy_above_hull_meV_per_atom": 61, "magnetic_order": "none"}, "notes_on_the_results": {"notes": ["The plasma frequency is 3.63 eV along a, 2.35 along c and 2.21 along b, with a root mean square of 2.80. On their own k-mesh, these sums have 0.36 states per eV and atom at the Fermi level.", "The resistivity times λ is 15.7 × 10⁻¹⁶ Ω m² along a, 34.5 along c and 35.9 along b, with a harmonic mean of 24.9."]}, "run_times": {"this_property": ["r²SCAN single point with band energies, 7 runs (28 atoms, 108 k-points): from 11 s (bands at 40 k-points) to 2.5 min (bands at 552 k-points) on 16 vCPUs, summing to 7.8 min.", "BoltzTraP2, band interpolation and Boltzmann transport, 4 runs (28 atoms): from 4 s (13 bands, 40 irreducible k-points) to 6 s (13 bands, 552 irreducible k-points) on 4 vCPUs (AMD EPYC), summing to 18 s.", "Together these used 2.1 vCPU-hours."]}}